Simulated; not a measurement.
{"formula": "MgHfWO6", "space_group": "P4_2nm", "property": "Seebeck coefficient against doping and temperature", "of": {"carriers": "holes"}, "method": {"name": "Boltzmann equation at a constant relaxation time, on HSE06's bands with spin–orbit coupling, as our own script fitted them to its levels and r²SCAN's", "program": "The DFT code and BoltzTraP2 26.3.1", "known_error": "In our only tests with gaps over 1 eV in r²SCAN, on three oxides and TiCoSb, whose gaps reach 2.2 eV, it fell short of all 14 measured coefficients, typically by a third. Our checks add no k-points between the lines that a note describes, so a value can occasionally be off by several times what they show, above all where many bands cross near an edge, as in a supercell."}, "notes": ["Each mass is that of one parabolic band with as many holes and the same conductivity or Seebeck coefficient.", "The values without an axis are for grains of all orientations side by side.", "While one sign of carrier conducts, the coefficient depends on how the relaxation time changes with energy, and not on its length. The second set of values has scattering in proportion to the density of states, which in doped crystals missed measurements by more, nearly always falling short, and sometimes had the wrong sign.", "The highest power factor is sought among the dopings of 10¹⁷ to 10²¹ per cm³ that give the coefficient the carriers' own sign, and leave the Fermi level within 0.5 eV of the gap.", "Doping only moves the Fermi level in the static crystal's bands, which is crude at 10²¹ per cm³. Phonon drag and polarons are left out, and whether the crystal can be so doped or so heated isn't calculated.", "The remaining notes are on the crystal's structure and ground state.", "The gap in r²SCAN is typically 20 to 30% too narrow, by our tests."], "structure": {"cell": {"a": 4.739, "c": 9.233}, "sites": [["Mg", "2a", 0, 0, 0], ["Hf", "2a", 0, 0, 0.3316], ["W", "2a", 0, 0, 0.6671], ["O", "4c", 0.1904, 0.1904, 0.5132], ["O", "4c", 0.1922, 0.1922, 0.8213], ["O", "4c", 0.2121, 0.2121, 0.17]], "relaxed_in": "r²SCAN", "starting_structure": "a calculated one from the Alexandria database"}, "values": {"net_doping_per_cm3": [1e+18, 1e+19, 1e+20, 1e+21], "seebeck_coefficient_microvolt_per_K": {"300 K": [583, 386, 196, 57], "600 K": [672, 473, 278, 107], "900 K": [722, 524, 328, 145]}, "seebeck_coefficient_with_scattering_by_density_of_states_microvolt_per_K": {"300 K": [539, 342, 157, 31], "600 K": [623, 425, 231, 65], "900 K": [670, 472, 275, 94]}, "seebeck_coefficient_by_axis_microvolt_per_K": {"a": {"300 K": [583, 385, 196, 58], "600 K": [672, 474, 279, 109], "900 K": [724, 526, 330, 148]}, "c": {"300 K": [null, null, 197, null], "600 K": [670, 472, 277, 102], "900 K": [718, 519, 322, 137]}}, "conductivity_over_relaxation_time_1e18_per_ohm_m_s": {"300 K": [0.014, 0.14, 1.4, 13], "600 K": [0.013, 0.13, 1.3, 12], "900 K": [0.012, 0.12, 1.2, 11]}, "conductivity_over_relaxation_time_by_axis_1e18_per_ohm_m_s": {"a": {"300 K": [0.015, 0.15, 1.5, 14], "600 K": [0.014, 0.14, 1.4, 13], "900 K": [0.014, 0.14, 1.3, 12]}, "c": {"300 K": [null, null, 1.2, 11], "600 K": [0.011, 0.11, 1.1, 10], "900 K": [0.01, 0.1, 1.0, 9.2]}}, "fermi_level_below_the_valence_band_top_eV": {"300 K": [-0.11, -0.05, 0.02, 0.17], "600 K": [-0.28, -0.16, -0.03, 0.16], "900 K": [-0.46, -0.29, -0.1, 0.13]}, "conductivity_mass_in_electron_masses": {"300 K": [2.0, 2.0, 2.0, 2.2], "600 K": [2.1, 2.1, 2.1, 2.3], "900 K": [2.3, 2.3, 2.3, 2.5]}, "seebeck_mass_in_electron_masses": {"300 K": [2.0, 2.0, 2.0, 1.9], "600 K": [2.0, 2.0, 2.0, 2.0], "900 K": [2.0, 2.0, 2.0, 1.9]}, "highest_power_factor_over_relaxation_time_1e10_W_per_m_K2_s": {"300 K": 5.9, "600 K": 15, "900 K": 24}, "doping_at_that_power_factor_per_cm3": {"300 K": 2e+20, "600 K": 5e+20, "900 K": 9e+20}, "seebeck_coefficient_at_that_power_factor_microvolt_per_K": {"300 K": 136, "600 K": 147, "900 K": 156}, "gap_of_these_bands_eV": 3.91}, "ground_state": {"method": "r²SCAN", "program": "dft", "energy_above_hull_meV_per_atom": 66, "magnetic_order": "none"}, "notes_on_the_results": {"notes": ["The bands are r²SCAN's, corrected by a fit to HSE06's own levels at 36 k-points. Near the edges the fit misses a point that is left out of it by about 2 meV, on average.", "The bands have a gap of 3.91 eV, against a gap of 2.90 eV in r²SCAN with spin–orbit coupling.", "Within 0.3 eV of their top, the valence bands have maxima at Γ (one valley).", "The sums count the calculated bands' states within 1.2 eV of the band edges, with BoltzTraP2's limit on the Fermi function's argument (fd._FD_XMAX) set to 60. For the second set, our script finds the mean squared velocity at each energy in bins of 0.005 meV, on up to eight randomly shifted k-meshes.", "BoltzTraP2 interpolated the bands from 263 k-points that symmetry leaves distinct, and misses further points near the edges by about 1 meV. The crystal's lattice planes lie up to 9.2 Å apart, so each k-point near a band edge was put on a line of 12 across the zone, at right angles to those planes. As a check, the sums were repeated with lines of half as many, and with a Fourier series that is smoother from one line to the next, each time with other random shifts. That changes the given tables of Seebeck coefficients and conductivities by 5% or less, with a coefficient's size taken as at least 86 μV/K and at most 500. Any that it changes by over 5%, or doesn't give, is null, as is an axis's coefficient wherever its conductivity is. So is any mass or power factor that rests on one, or itself changes by over 10%, or whose best doping isn't settled."]}, "run_times": {"this_property": ["r²SCAN+SOC single point with band energies, 5 runs (18 atoms, 75 k-points): from 12 s (bands at 10 k-points) to 32 s (bands at 67 k-points) on 16 vCPUs, summing to 1.8 min.", "Gaussian-process model of a hybrid's correction to the bands, 3 runs: 1 to 2 s each on 4 vCPUs (AMD EPYC), summing to 5 s.", "HSE06+SOC single point with band energies, 3 runs (18 atoms, 18 k-points, light settings): from 94 s (bands at 9 k-points) to 3.9 min (bands at 12 k-points) on 16 vCPUs, summing to 7.3 min.", "r²SCAN+SOC single point with band energies, 3 runs (18 atoms, 75 k-points): from 54 s (bands at 61 k-points) to 55 s (bands at 60 k-points) on 16 vCPUs (Intel Xeon), summing to 2.7 min.", "BoltzTraP2, band interpolation and Boltzmann transport, 3 runs (18 atoms, 28 bands): from 56 s (153 irreducible k-points) to 65 s (263 irreducible k-points) on 4 vCPUs (AMD EPYC), summing to 3.0 min.", "BoltzTraP2, band interpolation and search for valleys (18 atoms, 28 bands, 87 irreducible k-points): 3 s on 4 vCPUs (AMD EPYC).", "Together these used 3.4 vCPU-hours."]}}